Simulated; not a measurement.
{"formula": "CuGa3P2Se2", "space_group": "P-4m2", "property": "core-level binding energy in X-ray photoemission", "of": {"line": "Ga 2p3/2"}, "method": {"name": "HSE06 without the valence electrons' spin–orbit coupling, with a core electron taken out of one atom in a supercell of 64 atoms, and the valence electrons relaxed (ΔSCF)", "program": "dft", "known_error": "In our tests without moments, this calculation in HSE06 put 15 measured lines of elements past Ti too low by 0.4 to 2.8 eV, so only differences between one element's crystals should be set against measurements."}, "notes": ["The hole leaves the supercell charged. The DFT code adds 0.20 eV for its periodic images, with the electrons' permittivity of 9.3 to 9.7 that it gives in r²SCAN.", "Counted from the valence band's top, an energy tells as much of that top as of the atom's charge, and a spectrum that is counted from the Fermi level would lie higher.", "The sites of Ga are numbered as the structure lists them, and a value without a site is the mean over its atoms.", "The energies are the calculation's own, with no measured line to set their scale. In the supercell, the DFT code's search for a lower state of the electrons was off. Satellites, vibrations and surfaces are left out.", "The remaining notes are on the crystal's structure and ground state.", "r²SCAN puts Cu's and Ag's filled d levels too high, so such a compound's gap is typically 0.6 to 1.1 eV too narrow, and can close."], "structure": {"cell": {"a": 3.884, "c": 11.143}, "sites": [["Cu", "1a", 0, 0, 0], ["Ga", "1d", 0, 0, 0.5], ["Ga", "2f", 0.5, 0.5, 0.2578], ["P", "2g", 0, 0.5, 0.3783], ["Se", "2g", 0, 0.5, 0.8745]], "relaxed_in": "r²SCAN", "starting_structure": "a calculated one, made by putting other elements into a structure from the Materials Project or the Crystallography Open Database and relaxing it with the learned potential PET-OMat"}, "values": {"binding_energy_from_the_valence_band_top_eV": 1114.16, "binding_energy_from_the_valence_band_top_by_site_eV": {"Ga1": 1114.07, "Ga2": 1114.21}, "counted_from": "the valence band's top"}, "ground_state": {"method": "r²SCAN", "program": "dft", "energy_above_hull_meV_per_atom": 8, "magnetic_order": "none"}, "notes_on_the_results": {"notes": ["The same calculation in plain r²SCAN gives a mean of 1120.07 eV. Part of that difference is the core's own, and alike in all of the element's crystals."]}, "run_times": {"this_property": ["HSE06 single point (8 atoms, 64 k-points): 17 s on 16 vCPUs (AMD EPYC).", "r²SCAN DFPT permittivity and Born charges with their ground state (8 atoms, 196 k-points, further k-points of its own for the field's response): 40 s on 16 vCPUs (AMD EPYC).", "pydefect, image-charge correction: 2 s on 4 vCPUs (Intel Xeon).", "HSE06 ΔSCF core-level binding energy from a ground state and a spin-polarised core-hole run, 2 runs (64 atoms, 8 k-points): 36 to 39 min each on 32 vCPUs (Intel Xeon).", "r²SCAN single point (8 atoms, 64 k-points): 10 s on 4 vCPUs (AMD EPYC).", "r²SCAN ΔSCF core-level binding energy from a ground state and a spin-polarised core-hole run, 2 runs (64 atoms, 8 k-points): 2.9 to 4.2 min each on 16 vCPUs (AMD EPYC).", "Together these used 42 vCPU-hours."]}}